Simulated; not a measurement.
{"formula": "YFe2BC", "space_group": "Cmcm", "property": "magnetic ground state among collinear orders", "method": {"name": "r²SCAN", "program": "dft", "known_error": "On metals of V to Ni other than oxides and halides in our tests, it told rightly whether a magnet has a net moment or is an antiferromagnet in 82 of 96, made strong magnets' net moments 14% too large on average, and gave moments to 13 of 22 that have no magnetic order. Its competing phases and elements may have used any of our builds. Put on one zero, their energies agreed within 0.13 meV per atom in nine of ten, but about one magnetic run in fifty ended in another state."}, "notes": ["The moments are spins alone, and a site's is that within a sphere whose radius is about 0.4 of its atom's shortest bond.", "r²SCAN puts the magnetic metals Cr, Fe and Co too low in energy beside many of their compounds, so one that has been made can seem unstable, most of all where that element is among its competing phases.", "Plain r²SCAN's moments in the antiferromagnetic metals that we tested were about right where the measured ones are large, but 1 to 2 μB too high where those are about 2 μB or less. Plain r²SCAN also gives moments, small or large, to many metals that have no magnetic order."], "caution": "Some of these results are doubtful; see the notes after them.", "values": {"magnetic_order": "antiferromagnetic", "kind_of_order_is_decided_in_this_method": true, "net_moment_μB_per_formula_unit": 0.0, "site_moments_μB": {"Fe": [1.98, -1.98], "B": [0.19, -0.19]}, "list_of_orders": [{"order": "the ground state's order (spins opposed in none of the Fe–Fe pairs at 2.44 Å, none at 2.47 Å and all at 3.71 Å)", "energy_meV_per_magnetic_atom": -99}, {"order": "parallel spins", "energy_meV_per_magnetic_atom": 0}, {"order": "spins opposed in none of the Fe–Fe pairs at 2.44 Å, all at 2.47 Å and all at 3.71 Å", "energy_meV_per_magnetic_atom": 17.1}, {"order": "spins opposed in half of the Fe–Fe pairs at 2.44 Å, all at 2.47 Å and all at 3.71 Å", "energy_meV_per_magnetic_atom": 40}, {"order": "spins opposed in all of the Fe–Fe pairs at 2.44 Å, none at 2.47 Å and all at 3.71 Å", "energy_meV_per_magnetic_atom": 59}]}, "structure": {"cell": {"a": 3.454, "b": 10.21, "c": 6.761}, "sites": [["Y", "4c", 0, 0.4565, 0.25], ["Fe", "8f", 0, 0.1754, 0.0627], ["B", "4c", 0, 0.732, 0.25], ["C", "4a", 0, 0, 0]], "relaxed_in": "r²SCAN", "starting_structure": "a calculated one from the Alexandria database"}, "ground_state": {"method": "r²SCAN", "program": "dft", "energy_above_hull_meV_per_atom": 101}, "notes_on_the_results": {"notes": ["By their coarse meshes of k-points, the list's energies can be several meV off.", "Spins are parallel out to 3.45 Å, and opposed in all of the Fe–Fe pairs at 3.68 Å and in none at 4.09 Å. The spins form (010) layers 1.5 to 3.6 Å apart, two up and two down.", "This is the lowest state found from 19 collinear starts. The list's distances and energies, per Fe, are from rougher runs with fewer k-points, on the structure relaxed from parallel spins. With the two compared states relaxed and with the full k-points, this state lies 110 meV per Fe below parallel spins. The list leaves out further states, from +44 up."]}}